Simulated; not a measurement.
{"formula": "SnF4", "space_group": "I4/mmm", "property": "point defect", "of": {"defect": "Sb on Sn's site"}, "method": {"name": "r²SCAN+rVV10 supercell at one k-point, searched from several starting structures in PBEsol, relaxed in VASP, given its energies by single points in our DFT code, corrected for its size, and set against HSE06's band edges", "program": "VASP 6.6.1 for the supercells' structures, with our DFT code for their energies, our DFT code for the band edges and the permittivity, and pydefect 0.10.1 for the correction", "known_error": "Twenty donors' levels were 0.15 eV from measured ones on average, but the seven deeper than 0.1 eV were 0.4 off and the worst 1.4; formation energies were 0.5 eV off for Schottky and Frenkel pairs, nearly all in halides, and a like calculation of neutral oxygen vacancies was 0.8 eV off. All those tests but the oxygen vacancies' had VASP's energies for the supercells, and not our DFT code's. The cells weren't relaxed again in our DFT code, which would usually change the energies only slightly. A capture's relaxation and emission peak are more sensitive to that."}, "notes": ["Charges from +1 to −1 were calculated, in a supercell of 80 atoms whose images lie 11.2 Å apart. There, at one mean-value k-point, away from Γ, VASP relaxed nine defect structures with PBEsol, and then, with r²SCAN+rVV10, the best at each charge that the defect held. A relaxation stops, often at its first step in the second functional, once it is predicted to gain under 4 meV more in the first or 8 meV in the second, and that gain is counted. One that runs out of steps may have up to 50 meV left. The size correction (after Kumagai and Oba) uses a static permittivity of 4.0 to 10.5 by axis.", "The remaining notes are on the crystal's structure and ground state.", "The gap of a halide in r²SCAN+rVV10 is typically 25 to 35% too narrow, by our tests."], "caution": "Some of these results are doubtful; see the notes after them.", "values": {"host_band_gap_eV": 5.67, "stable_charges": [1, 0, -1], "transition_levels": [{"charges": "+1/0", "above_valence_band_eV": 4.63, "below_conduction_band_eV": 1.04}, {"charges": "0/-1", "above_valence_band_eV": 4.84, "below_conduction_band_eV": 0.83}], "formation_energy_with_fermi_level_at_valence_band_top_eV": {"+1": -3.2, "0": 1.43, "-1": 6.27}, "formation_energy_with_fermi_level_in_mid_gap_eV": -0.37, "growth_for_these_energies": {"favours_the_defect": "most", "chemical_potentials_from_elements_at_0_K_eV": {"Sb": -3.9, "Sn": -4.75}, "in_equilibrium_with": ["solid SbF₄ from the Materials Project"]}, "unpaired_electrons": {"+1": 0, "0": 1, "-1": 0}, "capture_of_a_carrier": {"charge_before": 0, "captures": "hole", "zero_phonon_line_eV": 4.63, "relaxation_energy_eV": 1.66, "mean_phonon_energy_meV": 68, "huang_rhys_factor": 24.5, "classical_barrier_to_nonradiative_capture_eV": 1.33, "emission_peak_if_radiative_eV": 2.97, "emission_width_at_300_K_eV": 0.85}}, "structure": {"cell": {"a": 4.062, "c": 7.67}, "sites": [["Sn", "2a", 0, 0, 0], ["F", "4c", 0, 0.5, 0], ["F", "4e", 0, 0, 0.2462]], "relaxed_in": "r²SCAN+rVV10", "starting_structure": "a measured one from the Crystallography Open Database"}, "ground_state": {"method": "r²SCAN+rVV10", "program": "our DFT code", "energy_above_hull_meV_per_atom": 0, "magnetic_order": "none"}, "notes_on_the_results": {"notes": ["Aligned by the mean electrostatic potential, HSE06's valence-band top lies 1.13 eV below r²SCAN+rVV10's, and its conduction-band bottom 0.36 eV above r²SCAN+rVV10's, whose gap is 4.18 eV with the supercell's settings. These values leave out spin–orbit coupling, which hardly changes the ground state's gap. Unless it is said below, a deep level stays put while those edges move, so its depth changes by that edge's shift.", "The formation energies and levels are from single points in our DFT code with r²SCAN+rVV10, at the same k-point, on the structures that VASP relaxed: the perfect cell's and the defect's at charges of +1, 0 and −1. The elements' energies are our DFT code's too, as the chemical potentials are. The structures, the spins, the orbitals that decide which states count and the relaxation that follows a capture are VASP's. So are r²SCAN's own gap and band edges above, and the energy by which the perfect crystal traps a carrier, which therefore compares only roughly with the energies here.", "At a charge of +1, it has 6 F at 1.85 to 1.93 Å, where Sn had 6 F at 1.89 to 2.03 Å. At a charge of 0, with one unpaired electron and 68% of the atoms' spin on one Sb and two F, it has 6 F at 1.92 to 2.06 Å, where Sn had 6 F at 1.89 to 2.03 Å. At a charge of −1, it has 6 F at 2.00 to 2.17 Å, where Sn had 6 F at 1.89 to 2.03 Å.", "At a charge of 0 the defect can capture a hole from the valence-band top, which frees 4.63 eV. The atoms then move, by 1.9 amu^½ Å in mass-weighted distance, and give 1.66 eV to phonons, so the emission peaks at 2.97 eV. Of that relaxation, 0.56 eV is the correction for the cell's size, mostly for the ions' polarisation beyond it. The motion and its forces are only those within the cell. By the forces that set off that motion, the phonons' mean energy is 68 meV, and so the Huang–Rhys factor is 24. That makes the band 0.79 eV wide at half its height in the cold, and 0.85 eV at 300 K. The two states' parabolas cross 1.3 eV up, which is the classical barrier to capture without light. Any error in HSE06's gap passes into these energies. Stiff modes rule the phonons' mean energy, so the Huang–Rhys factor is a lower bound. The hole is taken from its band's edge, though by this method it first traps itself in this crystal, by 1.52 eV, which would lower the zero-phonon line by as much. In our tests in GaN, this method's emission peaks were 0.15 to 0.9 eV too low.", "F₂ is taken as no richer than at 1000 K and 1 bar, and all else is at 0 K. With the Fermi level less than 3.20 eV above the valence-band top its energy is below zero, so it would form until it had pushed the Fermi level back.", "The charge 0 is stable by only 0.11 eV, which is within this method's error, so it may not be stable at all. Only the nearest neighbours are listed, so longer bonds may be left out. HSE06 often makes so wide a gap too narrow, by a few tenths of an eV or, in the widest, by over 2 eV, so levels may lie further from one edge or both than is given, and one just inside the true gap may be missed. The edges' error also passes into the formation energies of charged states, and of those with a shallow or localised carrier.", "The remaining notes are on the crystal's structure and ground state.", "Learned potentials relaxed some other structures of this formula and put them higher, and DFT didn't calculate them, so one may still be lower."]}, "run_times": {"this_property": ["Our DFT code, r²SCAN single point, 2 runs (5 atoms): 4 s (128 k-points) and 6 s (600 k-points) on 4 vCPUs (AMD EPYC).", "Our DFT code, r²SCAN single point with band energies, 3 runs (5 atoms): from 4 s (7×7×7 k-mesh, bands at 4 k-points) to 7 s (128 k-points, bands at 90 k-points) on 4 vCPUs (AMD EPYC), summing to 16 s.", "Our DFT code, HSE06 single point with band energies (5 atoms, 75 k-points, bands at 1 k-point): 8 s on 16 vCPUs (AMD EPYC).", "Our DFT code, r²SCAN DFPT Γ-point phonons, permittivity and Born charges with their ground state (5 atoms, 128 k-points, further k-points of its own for the field's response): 15 s on 4 vCPUs (AMD EPYC).", "pydefect, finite-size charge corrections, 10 runs: 2 to 3 s each on 4 vCPUs (AMD EPYC), summing to 27 s.", "Our DFT code, r²SCAN+rVV10 single point, 4 runs (80 atoms, 1 k-point): from 19 s (charged cell) to 36 s (spin-polarised) on 4 vCPUs (Intel Xeon), summing to 1.7 min.", "Our DFT code, r²SCAN+rVV10 single point with band energies (5 atoms, 7×7×7 k-mesh, bands at 4 k-points): 5 s on 4 vCPUs (Intel Xeon).", "Its runs, timed or not, include those on the perfect crystal, and any on an element, but not those behind its hull of competing phases."]}}